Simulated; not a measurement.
{"formula": "C9H10Br2O", "space_group": "P-1", "property": "spin–orbit splittings at the band edges", "method": {"name": "r²SCAN with spin–orbit coupling", "program": "dft", "known_error": "In our tests on 11 semiconductors with no atom heavier than tellurium, r²SCAN's split-off energies were typically 5% under the measured ones (in Carrier and Wei, arXiv:cond-mat/0403409), while its gaps are usually too narrow, and its spin splittings have had only one test against measurement (Sakano et al., arXiv:1205.3005)."}, "notes": ["The bands, and so the gap, were made self-consistent with spin–orbit coupling, with no atom moved.", "The crystal has an inversion, which with time reversal keeps every level twofold, so no band's spins are split.", "Coordinates of k are in the reciprocal axes of the conventional cell.", "The remaining notes are on the crystal's structure and ground state.", "In a crystal of molecules, the gap in r²SCAN+rVV10 was typically 35 to 45% narrower than by G₀W₀ in our tests."], "structure": {"cell": {"a": 7.303, "b": 8.693, "c": 8.778, "alpha": 67.32, "beta": 76.47, "gamma": 67.85}, "sites": [["C", "2i", 0.0115, 0.3456, 0.3529], ["C", "2i", 0.0958, 0.2121, 0.1284], ["C", "2i", 0.1096, 0.1957, 0.2898], ["C", "2i", 0.1896, 0.0733, 0.0669], ["C", "2i", 0.2251, 0.0346, 0.394], ["C", "2i", 0.2536, 0.0122, 0.566], ["C", "2i", 0.3004, 0.9127, 0.171], ["C", "2i", 0.3168, 0.8949, 0.3331], ["C", "2i", 0.3957, 0.7832, 0.9585], ["H", "2i", 0.0113, 0.6913, 0.513], ["H", "2i", 0.0086, 0.3364, 0.0482], ["H", "2i", 0.1125, 0.0321, 0.6451], ["H", "2i", 0.176, 0.092, 0.9403], ["H", "2i", 0.2447, 0.8118, 0.9331], ["H", "2i", 0.3203, 0.1065, 0.5644], ["H", "2i", 0.3508, 0.8798, 0.6239], ["H", "2i", 0.4052, 0.769, 0.4108], ["H", "2i", 0.4579, 0.8853, 0.872], ["H", "2i", 0.4891, 0.6564, 0.9462], ["O", "2i", 0.3982, 0.7679, 0.1258], ["Br", "2i", 0.1835, 0.4985, 0.2892], ["Br", "2i", 0.2488, 0.5066, 0.7224]], "relaxed_in": "r²SCAN+rVV10", "starting_structure": "a measured one from the Crystallography Open Database"}, "values": {"r²SCAN_gap_without_the_coupling_eV": 3.22, "r²SCAN_gap_with_the_coupling_eV": 3.22, "valence_top_at": "Γ", "conduction_bottom_at": "zone-boundary point k = (0, 0, 0.5)", "valence_spin_splitting_meV": 0, "valence_spin_splitting_coefficient_α_eV_Å": 0, "conduction_spin_splitting_meV": 0, "conduction_spin_splitting_coefficient_α_eV_Å": 0}, "ground_state": {"method": "r²SCAN+rVV10", "program": "dft", "energy_above_hull_meV_per_atom": 173, "magnetic_order": "none"}, "notes_on_the_results": {"notes": ["Without the coupling, neither edge is a threefold level that lies clear of the other bands, so no split-off energy is given."]}, "run_times": {"this_property": ["r²SCAN single point, 2 runs (44 atoms): 6 s (24 k-points) and 12 s (80 k-points) on 16 vCPUs (AMD EPYC).", "r²SCAN single point with band energies, 3 runs (44 atoms, 24 k-points): from 8 s (bands at 15 k-points) to 16 s (bands at 92 k-points) on 16 vCPUs (AMD EPYC), summing to 32 s.", "r²SCAN+SOC single point with band energies (44 atoms, 24 k-points, with a search for the band edges over many further k-points): 15 s on 16 vCPUs (AMD EPYC).", "Together these used 17 vCPU-minutes."]}}